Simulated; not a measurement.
{"property": "adsorption energy beyond DFT", "adsorbate": "AlMe2Cl", "adsorbate_name": "chlorodimethylaluminium", "adsorbate_formula": "C2H6AlCl", "surface": "bare W(110)", "series": ["Adsorption of the methylaluminium chlorides on bare W(110), changing the number of Cl", "Adsorption of compounds of Al on bare W(110), changing the ligands", "Adsorption of AlMe2Cl on the close-packed faces of bare metals, changing the metal", "Adsorption of AlMe2Cl on the metals, nitrides and oxides that meet in selective deposition, changing the surface"], "definition": "The energy of the slab with one adsorbate, less those of the relaxed clean slab and the free adsorbate, so that a negative one means binding. It has no zero-point, thermal or spin–orbit term.", "slab": "The slab was cut from the bulk crystal, with 4 atomic layers. The lowest 2 are held at the bulk's places. Its cell has 64 W, and one adsorbate on one side, which is 0.88 per nm².", "structures": "A value beyond DFT is from single points on r²SCAN+rVV10's lattice and structures, and not at its own minimum. The structure with the adsorbate is the lowest found in which it stays whole, from poses that learned potentials proposed. Its Al is bonded to 2 W of the surface; its Cl is bonded to 2 W of the surface; 1 of its C is bonded to 1 W of the surface.", "methods": {"RPA": "Exact exchange and the RPA's correlation on PBEsol's orbitals, with PAW, cutoffs of 570 eV for the orbitals and 200 eV for the response, and the DFT code's own corrections for that cutoff and for the mesh. It takes the whole slab, without spin, in a cell 24 Å high, with a shifted 2×2 mesh, and the free adsorbate in a box. The slab has Fermi–Dirac smearing of 0.1 eV.", "the functionals": "Plane-wave PAW DFT, with a dipole correction and Gaussian smearing of 0.2 eV, extrapolated to none. r²SCAN+rVV10 relaxed the slabs at a cutoff of 570 eV with a Γ-centred 3×3 mesh. rev-vdW-DF2 and vdW-DF2 each relaxed the lowest structure and its references again, with no search of its own (so a looser form may be lower in it) and with the slab scaled to its own lattice, at 510 eV (570 for vdW-DF2). The free adsorbate is in a box, at Γ with 0.01 eV of smearing, relaxed from a conformer that the learned potential OrbMol chose. The DFT code's cutoffs are the middle of a smooth edge, and its single points have its search for lower electronic states. The slab's runs have no spin."}, "known_errors": {"beyond DFT": "This sort of face and adsorbate is unchecked against measurements. Against 16 measured energies of NH₃ and small organic molecules on Cu, Ag, Au and Pt, RPA erred by 0.12 eV (18%) on average, and missed our marks for changes between like cases; r²SCAN+rVV10 erred by 0.22 eV (31%) in the same cases. In tests of convergence alone, a finer mesh or a higher response cutoff moved the RPA by 0.01 eV (1%) on average.", "the functionals": "Against 16 measured energies of NH₃ and small organic molecules on Cu, Ag, Au and Pt, r²SCAN+rVV10 failed our check. It missed them by 0.22 eV on average (31% of their mean), always binding too strongly, and changes between like cases by 0.22 eV (42%). The other methods' errors in the energies were 11% in rev-vdW-DF2, 34% in vdW-DF2 and 55% in RPBE (4 cases). None of those adsorbates had Al or Cl. Against the RPA on its own structures, on Cu, Ru, Mo and TiN, r²SCAN+rVV10 bound molecules more strongly by 0.42 eV on average (44%, in 38 cases), and atoms and radicals by 0.45 eV (12%, in 17). rev-vdW-DF2 did so by 21% and 13%. In 70 random cases, two searches that were at least as thorough as this one differed by over 0.05 eV in five (by up to 1.2 eV, or about 50%), and in a sixth only one of them found a minimum with the molecule whole. So a lower structure is missed in a few per cent or more. In 25 cases, 1.3 to 2 times the area moved the energy by 0.02 eV on average (1%), and 0.19 at most. On ten metallic faces two more held layers moved CO's and O's energies by 0.06 eV on average (2%), and by 0.13 at most."}, "notes": ["The energies count from a single molecule, but its vapour can be largely dimers or larger clusters, from which it would bind less strongly.", "In r²SCAN+rVV10 the search also met a lower product of a reaction, so the whole adsorbate is at best metastable."], "doubts": ["Some of these results are doubtful; see the notes after them."], "adsorption_energy_eV": {"RPA": -1.79, "r²SCAN+rVV10": -2.34, "rev-vdW-DF2": -2.06, "vdW-DF2": -1.13}, "agreement": "All the methods agree on the sign.", "structure": {"about": "In Å, from the slab's nearest atom, with z along the outward normal.", "cell_ang": [[10.951, 0.0, 0.0], [-3.65, 10.325, 0.0], [0.0, 0.0, 28.0]], "adsorbate": ["Al -1.72 0.31 2.16", "C 0.29 0.05 2.45", "H 0.55 0.95 3.01", "H 1.21 -0.18 1.87", "H 0.20 -0.81 3.13", "C -2.63 -0.11 3.84", "H -2.61 -1.19 4.00", "H -3.67 0.21 3.81", "H -2.14 0.37 4.69", "Cl -2.12 2.76 2.07"], "nearest_atoms_of_the_slab": ["W 0.00 0.00 0.00", "W -0.86 2.59 -0.14", "W 2.78 0.01 -0.20", "W -2.76 -0.06 -0.24", "W -3.64 2.60 -0.11", "W 0.92 -2.59 -0.19", "W -1.81 5.20 -0.20", "W 1.85 2.60 -0.19", "W -1.80 -2.59 -0.17", "W 3.67 -2.57 -0.17"]}, "notes_on_the_results": {"doubts": ["The RPA's value includes a correction of +0.22 eV for its mesh, which may be too coarse."]}, "run_times": ["the RPA on PBEsol's orbitals, in the DFT code (74 atoms): 286 s on one H100.", "the RPA on PBEsol's orbitals, in the DFT code (64 atoms): 236 s on one H200.", "the RPA on PBEsol's orbitals, for the free adsorbate, in the DFT code (10 atoms): 28 s on one H100."]}